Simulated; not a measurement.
{"formula": "SrAgScTe3", "space_group": "P2_1/m", "property": "Seebeck coefficient against doping and temperature", "of": {"carriers": "holes"}, "method": {"name": "Boltzmann equation at a constant relaxation time, on HSE06's bands with spin–orbit coupling, as our own script fitted them to its levels and r²SCAN's", "program": "The DFT code and BoltzTraP2 26.3.1", "known_error": "In our tests on 16 doped crystals with gaps under 1 eV in r²SCAN, it missed 66 measured coefficients by 20 μV/K in the median, and nine in ten by under 70. Our checks add no k-points between the lines that a note describes, so a value can occasionally be off by several times what they show, above all where many bands cross near an edge, as in a supercell."}, "notes": ["Each mass is that of one parabolic band with as many holes and the same conductivity or Seebeck coefficient. Those are of the holes alone, and count the undoped crystal's own among them.", "The values without an axis are for grains of all orientations side by side. In so low a symmetry the axes are the conductivity's principal ones, which are found anew at each doping and temperature.", "While one sign of carrier conducts, the coefficient depends on how the relaxation time changes with energy, and not on its length. The second set of values has scattering in proportion to the density of states, which in doped crystals missed measurements by more, nearly always falling short, and sometimes had the wrong sign.", "Doping only moves the Fermi level in the static crystal's bands, which is crude at 10²¹ per cm³. Phonon drag and polarons are left out, and whether the crystal can be so doped or so heated isn't calculated.", "The remaining notes are on the crystal's structure and ground state.", "r²SCAN+rVV10 puts Cu's and Ag's filled d levels too high, so such a compound's gap is typically 0.6 to 1.1 eV too narrow, and can close.", "With spin–orbit coupling a gap in r²SCAN+rVV10 is usually too narrow, so it needn't be nearer the real one than the gap without."], "caution": "Some of these results are doubtful; see the notes after them.", "structure": {"cell": {"a": 8.539, "b": 4.307, "c": 9.882, "beta": 104.96}, "sites": [["Ag", "2e", 0.0809, 0.25, 0.0857], ["Sr", "2e", 0.207, 0.25, 0.7598], ["Sc", "2e", 0.6791, 0.25, 0.6645], ["Te", "2e", 0.0971, 0.25, 0.371], ["Te", "2e", 0.5616, 0.25, 0.3548], ["Te", "2e", 0.7252, 0.25, 0.968]], "relaxed_in": "r²SCAN+rVV10", "starting_structure": "a calculated one from the Alexandria database"}, "values": {"net_doping_per_cm3": [1e+18, 1e+19, 1e+20, 1e+21], "seebeck_coefficient_microvolt_per_K": {"300 K": [393, 206, 78, 26], "600 K": [507, 314, 153, 51], "900 K": [428, 385, 208, 74]}, "seebeck_coefficient_with_scattering_by_density_of_states_microvolt_per_K": {"300 K": [331, 145, 19, 14], "600 K": [426, 232, 69, 22], "900 K": [357, 293, 119, 30]}, "seebeck_coefficient_by_axis_microvolt_per_K": {"best conducting": {"300 K": [389, 200, 67, 31], "600 K": [495, 302, 139, 61], "900 K": [420, 374, 200, 88]}, "second": {"300 K": [400, 214, 92, 20], "600 K": [526, 332, 168, 39], "900 K": [500, 399, 217, 57]}, "third": {"300 K": [393, 207, 77, 31], "600 K": [509, 317, 156, 58], "900 K": [213, 388, 218, 79]}}, "conductivity_over_relaxation_time_1e18_per_ohm_m_s": {"300 K": [0.07, 0.67, 5.0, 31], "600 K": [0.054, 0.53, 4.5, 29], "900 K": [0.056, 0.44, 4.0, 28]}, "conductivity_over_relaxation_time_by_axis_1e18_per_ohm_m_s": {"best conducting": {"300 K": [0.12, 1.2, 8.0, 42], "600 K": [0.09, 0.87, 6.8, 41], "900 K": [0.087, 0.69, 6.0, 41]}, "second": {"300 K": [0.07, 0.67, 5.7, 41], "600 K": [0.06, 0.59, 5.4, 38], "900 K": [0.063, 0.53, 5.0, 35]}, "third": {"300 K": [0.017, 0.17, 1.2, 9.1], "600 K": [0.014, 0.13, 1.1, 8.7], "900 K": [0.018, 0.11, 1.0, 8.2]}}, "undoped_seebeck_coefficient_microvolt_per_K": {"600 K": -21, "900 K": -44}, "undoped_seebeck_coefficient_with_scattering_by_density_of_states_microvolt_per_K": {"600 K": 79, "900 K": -45}, "undoped_seebeck_coefficient_by_axis_microvolt_per_K": {"best conducting": {"600 K": 19, "900 K": -45}, "second": {"600 K": -206, "900 K": -158}, "third": {"600 K": 345, "900 K": 301}}, "undoped_conductivity_over_relaxation_time_1e18_per_ohm_m_s": {"600 K": 0.0014, "900 K": 0.035}, "undoped_conductivity_over_relaxation_time_by_axis_1e18_per_ohm_m_s": {"best conducting": {"600 K": 0.0022, "900 K": 0.054}, "second": {"600 K": 0.0015, "900 K": 0.038}, "third": {"600 K": 0.00052, "900 K": 0.013}}, "undoped_carriers_of_each_sign_per_cm3": {"600 K": 1.3e+16, "900 K": 3.6e+17}, "fermi_level_below_the_valence_band_top_eV": {"300 K": [-0.05, 0.01, 0.13, 0.4], "600 K": [-0.17, -0.05, 0.1, 0.39], "900 K": [-0.32, -0.14, 0.06, 0.38]}, "conductivity_mass_in_electron_masses": {"300 K": [0.4, 0.42, 0.57, 0.92], "600 K": [0.52, 0.53, 0.63, 0.96], "900 K": [0.63, 0.64, 0.71, 1.0]}, "seebeck_mass_in_electron_masses": {"300 K": [0.46, 0.47, 0.58, 0.87], "600 K": [0.56, 0.57, 0.67, 0.86], "900 K": [0.67, 0.68, 0.74, 0.85]}, "highest_power_factor_over_relaxation_time_1e10_W_per_m_K2_s": {"300 K": 3.7, "600 K": 12, "900 K": 21}, "doping_at_that_power_factor_per_cm3": {"300 K": 4e+20, "600 K": 3e+20, "900 K": 3e+20}, "seebeck_coefficient_at_that_power_factor_microvolt_per_K": {"300 K": 49, "600 K": 98, "900 K": 133}, "with_a_coefficient_of_at_least_100_microvolt_per_K": {"highest_power_factor_over_relaxation_time_1e10_W_per_m_K2_s": {"300 K": 3.2, "600 K": 12}, "doping_at_that_power_factor_per_cm3": {"300 K": 3e+19, "600 K": 3e+20}, "seebeck_coefficient_at_that_power_factor_microvolt_per_K": {"300 K": 133, "600 K": 101}}, "gap_of_these_bands_eV": 0.81}, "ground_state": {"method": "r²SCAN+rVV10", "program": "dft", "energy_above_hull_meV_per_atom": 0, "magnetic_order": "none"}, "notes_on_the_results": {"notes": ["The bands are r²SCAN's, corrected by a fit to HSE06's own levels at 36 k-points. Near the edges the fit misses a point that is left out of it by about 2 meV, on average.", "The bands have a gap of 0.81 eV, against a gap of 0.45 eV in r²SCAN with spin–orbit coupling. HSE06 was made self-consistent on a thin k-mesh, which can widen a narrow gap by about 0.05 eV.", "Within 0.3 eV of their top, the valence bands have maxima at Γ (one valley) and at Γ (one valley, 0.25 eV lower).", "The sums count the calculated bands' states within 1.2 eV of the band edges, with BoltzTraP2's limit on the Fermi function's argument (fd._FD_XMAX) set to 60. For the second set, our script finds the mean squared velocity at each energy in bins of 0.005 meV, on up to eight randomly shifted k-meshes.", "BoltzTraP2 interpolated the bands from 373 k-points that symmetry leaves distinct, and misses further points near the edges by about 1 meV. The crystal's lattice planes lie up to 9.5 Å apart, so each k-point near a band edge was put on a line of 12 across the zone, at right angles to those planes. As a check, the sums were repeated with lines of half as many, and with a Fourier series that is smoother from one line to the next, each time with other random shifts. That changes the given tables of Seebeck coefficients and conductivities by 1% or less, with a coefficient's size taken as at least 86 μV/K and at most 500.", "The undoped crystal's own electrons and holes change the coefficient by 10 μV/K or more up to 10¹⁸ per cm³ at 900 K, and the second set's often at heavier doping and lower temperature too. Those values hang on the gap, and on giving electrons and holes the same relaxation time.", "The undoped values hang on the gap, and the coefficient above all on the assumption that electrons and holes have the same relaxation time. At 600 K the two sets disagree even in its sign, so the bands alone don't settle it. At 600 K they hold only for a perfect crystal, since a real one's defects can outnumber so few carriers. At 300 K so few carriers cross the gap that they aren't given.", "The highest power factor is sought among the dopings of 10¹⁷ to 10²¹ per cm³ that give the coefficient the carriers' own sign, and leave the Fermi level within 0.5 eV of the gap. At 300 and 600 K its coefficient is under 100 μV/K in size, so the carriers' own conduction of heat would leave a poor thermoelectric."]}, "run_times": {"this_property": ["r²SCAN single point, 2 runs (12 atoms): 17 s (30 k-points) and 47 s (120 k-points) on 4 vCPUs (Intel Xeon).", "r²SCAN single point with band energies (12 atoms, 72 k-points, bands at 120 k-points): 33 s on 16 vCPUs (Intel Xeon).", "r²SCAN single point with band energies (12 atoms, 72 k-points, bands at 20 k-points): 44 s on 4 vCPUs (Intel Xeon).", "r²SCAN+SOC single point with band energies, 7 runs (12 atoms, 60 k-points): from 25 s (bands at 5 k-points) to 79 s (bands at 82 k-points) on 16 vCPUs (Intel Xeon), summing to 5.2 min.", "Gaussian-process model of a hybrid's correction to the bands, 3 runs: 2 to 3 s each on 4 vCPUs (Intel Xeon), summing to 7 s.", "HSE06+SOC single point with band energies, 3 runs (12 atoms, 12 k-points, light settings): from 1.8 min (bands at 9 k-points) to 3.5 min (bands at 12 k-points) on 32 vCPUs (Intel Xeon), summing to 8.1 min.", "r²SCAN+SOC single point with band energies, 3 runs (12 atoms, 60 k-points): from 63 s (bands at 58 k-points) to 84 s (bands at 59 k-points) on 16 vCPUs (Intel Xeon), summing to 3.7 min.", "BoltzTraP2, band interpolation and Boltzmann transport, 3 runs (12 atoms, 7 bands): from 7 s (373 irreducible k-points) to 9 s (289 irreducible k-points) on 4 vCPUs (AMD EPYC), summing to 24 s.", "BoltzTraP2, band interpolation and search for valleys (12 atoms, 7 bands, 203 irreducible k-points): 3 s on 4 vCPUs (AMD EPYC).", "Together these used 7.0 vCPU-hours."]}}